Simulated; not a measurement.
{"formula": "BaMg2AgGa", "space_group": "I4mm", "property": "optical response and colour of a metal", "method": {"name": "r²SCAN", "program": "dft", "known_error": "In our tests on 21 metals, its reflectance near 633 nm missed the measured one by 4 percentage points in the median, but by 19 to 28 in copper, TiN and AuAl₂, and in an earlier test by 38 in VN."}, "notes": ["The spectrum is that of independent particles, without local fields or spin–orbit coupling. The free electrons' damping isn't calculated, but taken as 0.1 eV. The transitions between bands are smeared by 0.1 eV, and their lifetimes, which would smooth peaks and dips, are left out.", "A reflectance is a flat surface's at normal incidence, and the colour is that of its mirror reflection in daylight. They and ε are means over polarisations. The film is free-standing and has that mean ε, and the sunlight is AM1.5G. The sphere is far smaller than the wavelength, and a value for a range is a mean over photon energy. The dip is the lowest clear local minimum from 390 to 750 nm, and its place is only rough.", "r²SCAN puts the filled d bands of Ag too high, so any transitions from them begin too low, in a true metal by some tenths of an eV.", "The lowest plasmon is taken as the first energy at which ε₁ rises through zero with an ε₂ under 2, or under 5 if that zero is sharp. The strongest peak of energy loss can lie far higher. Over 8 eV ε₁ often grazes zero, so the plasmon can be many eV wide, and another zero could have counted. Its energy hasn't been tested against measurement."], "values": {"unscreened_plasma_energy_of_free_electrons_eV": 3.68, "least_unscreened_plasma_energy_over_polarisations_eV": 3.31, "polarisation_of_plasmon_and_onset": "along c", "lowest_plasmon_eV": 9.62, "interband_onset_eV": null, "reflectance_percent": {"450 nm": 62, "550 nm": 65, "633 nm": 63, "650 nm": 64}, "permittivity_at_633_nm": {"ε1": -7.2, "ε2": 18}, "dip_in_reflectance": {"wavelength_nm": 600, "reflectance_percent": 61}, "interband_ε2": {"0.5 eV": 43, "0.75 eV": 34, "1 eV": 40, "1.25 eV": 33, "1.5 eV": 28, "2 eV": 18, "3 eV": 7.3, "5 eV": 3.6}, "plasmonic_quality_−ε1/ε2_at_633_nm": 0.41, "colour_CIELAB": {"L*": 84, "a*": -3, "b*": 1, "C*": 3}, "sunlight_absorbed_by_an_opaque_piece_percent": 36, "daylight_through_a_10_nm_film_percent": 25, "width_of_hyperbolic_range_eV": 0.0, "absorption_of_a_small_sphere_in_water_um2_per_um3": {"400 to 700 nm": 21, "700 to 1350 nm": 4.4}, "mean_interband_ε2_from_800_to_2500_nm": 35}, "structure": {"cell": {"a": 4.766, "c": 11.562}, "sites": [["Ba", "2a", 0, 0, 0], ["Mg", "4b", 0, 0.5, 0.2398], ["Ag", "2a", 0, 0, 0.3819], ["Ga", "2a", 0, 0, 0.6138]], "relaxed_in": "r²SCAN", "starting_structure": "a calculated one from the Open Quantum Materials Database"}, "ground_state": {"method": "r²SCAN", "program": "dft", "energy_above_hull_meV_per_atom": 28, "magnetic_order": "none"}, "notes_on_the_results": {"notes": ["The free electrons' plasma energy is 3.68 eV (3.3 across c and 4.3 along c). The plasmon is given for light polarised along c, where the crystal conducts best. With the transitions between bands, the lowest plasmon lies at 9.62 eV, where that polarisation's ε₁ rises through zero and ε₂, with the free electrons' part, is 0.63.", "Up to 8 eV, the mean ε₂ of the transitions between bands has a local peak of 41 at 1.0 eV. For light polarised along c, the ε₂ of the transitions between bands is already over 1 at 0.3 eV, the lowest energy that is looked at, so no onset is given. A clear window, in which it stays under 1 just above the plasmon, is looked for only where the plasmon lies under 5 eV.", "At 633 nm, depending on the polarisation, it reflects 60% across c and 69% along c, a contrast of 10 points by the unrounded values.", "The absorption of a small sphere of it in water has no strong, clear peak between 0.5 and 5 eV, but rises to 135 μm² per μm³ by 5 eV. The sphere's plasmon needs ε₁ near −3.5 and a small ε₂.", "From 0.56 eV to 1.14 eV, ε₁ is negative for one polarisation and positive for another. But to count as hyperbolic it has to be larger in size than ε₂ in both, and no such range is 0.05 eV wide. Within that stretch it comes nearest at 0.84 eV, where ε is 16 + 32i across c and −22 + 41i along c."]}, "run_times": {"this_property": ["r²SCAN single point with independent-particle optics (5 atoms, 512 k-points, 75 bands, k·p interpolation between the k-points): 59 s on 4 vCPUs (AMD EPYC)."]}}